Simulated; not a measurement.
{"formula": "Ca2Mg(CO3)3", "space_group": "P31c", "property": "orbital make-up of the electronic states", "method": {"name": "r²SCAN, with Löwdin's projections of the states", "program": "our DFT code", "known_error": "In our tests on 61 crystals, our DFT code and VASP agreed within 0.05 eV on a centre and 1 point on a share nine times in ten, but another choice of orbitals often changes a share by 10 to 60% of itself, and typically moves a centre by 0.1 eV, or by 0.3 for an early metal's d and 0.7 for a metal's p."}, "notes": ["Our DFT code projects the states on free atoms' orbitals, made orthogonal by Löwdin's method, and our own script averages over energy, so counts and shares are approximate.", "A shell's centre is the mean energy of the middle 80% of its filled states, over all its element's atoms, and its marks are the means around their 10% and 90% points. Its count includes its share of the bonds, so a formally empty shell has one too.", "What a shell has below the lowest energy that is counted, as in the 2s bands of N, O and F, is left out, so its count can be short.", "Energies are from the valence-band top, and states are counted down to −12 eV. A shell may have gaps between its marks, so its centre is a mean and needn't be a level. Weight in a distant band can pull a mark far out, and the centre too.", "The shares of the highest filled and the lowest empty state are means over any states that are degenerate with them. Those within 0.3 eV can differ, since a flatter band nearby can outweigh that state.", "The rest of the states lies in shells that aren't named, such as most elements' outer s, or in no orbital, as between the atoms. Most metals' empty p shells aren't projected on, so their neighbours' counts and shares take in part of that weight.", "The empty d shell of Ca is projected on for the shares, and not for the counts.", "The d shell of Ca is wide enough to take in part of the neighbours' states, so its weight in the filled states can be too high.", "The remaining notes are on the crystal's structure and ground state.", "The gap in r²SCAN is typically 20 to 30% too narrow, by our tests."], "structure": {"cell": {"a": 4.843, "c": 16.598}, "sites": [["Ca", "2a", 0, 0, 0], ["Ca", "2b", "1/3", "2/3", 0.1816], ["Mg", "2b", "1/3", "2/3", 0.8394], ["C", "2a", 0, 0, 0.2667], ["C", "2b", "1/3", "2/3", 0.4115], ["C", "2b", "1/3", "2/3", 0.5936], ["O", "6c", 0.0389, 0.2827, 0.7657], ["O", "6c", 0.0516, 0.6305, 0.4129], ["O", "6c", 0.0725, 0.6752, 0.5933]], "relaxed_in": "r²SCAN", "starting_structure": "a calculated one from the Materials Project"}, "values": {"filled_shells": {"C 2p": {"electrons_per_atom": 1.4, "centre_eV": -5.98, "lower_mark_eV": -6.6, "upper_mark_eV": -5.2}, "O 2p": {"electrons_per_atom": 4.9, "centre_eV": -3.11, "lower_mark_eV": -7.0, "upper_mark_eV": -0.6}}, "shares_within_0.3_eV_of_the_valence_band_top_percent": {"O 2p": 96, "Ca 3d": 2, "the rest": 1}, "shares_within_0.3_eV_of_the_conduction_band_bottom_percent": {"C 2p": 47, "O 2p": 26, "Ca 3d": 15, "the rest": 12}, "shares_of_the_highest_filled_state_percent": {"O 2p": 96, "Ca 3d": 3, "the rest": 1}, "shares_of_the_lowest_empty_state_percent": {"C 2p": 48, "O 2p": 23, "Ca 3d": 15, "the rest": 14}}, "ground_state": {"method": "r²SCAN", "program": "our DFT code", "energy_above_hull_meV_per_atom": 12, "magnetic_order": "none"}, "run_times": {"this_property": ["Our DFT code, r²SCAN single point with density of states, 2 runs (30 atoms, 108 k-points, 676-point k-mesh for the density of states): 48 to 52 s each on 16 vCPUs (AMD EPYC).", "Of these, the runs added for the analysis of the shells (methods run: r²SCAN) used 13 vCPU-minutes.", "Of these, the runs added for the analysis of the band edges (methods run: r²SCAN) used 14 vCPU-minutes.", "A calculation may also rest on runs that weren't added for it."]}}